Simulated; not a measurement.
{"formula": "BaLa3Cr3TiO12", "space_group": "P2/c", "property": "electric field gradients and quadrupole couplings", "method": {"name": "r²SCAN+U (U = 1 eV on Cr and 1.4 eV on Ti)", "program": "dft", "known_error": "In our tests on 74 crystals, none a known magnet or with a U, 83 quadrupole couplings lay typically 10% from the measured ones, but small ones can be far off, and in four salts with nearly degenerate d orbitals Fe's Mössbauer splittings were mostly 1.6 to 3 times too large."}, "notes": ["The gradients are for atoms at rest. Vzz is the tensor's principal value of largest size. A coupling is the size of eQVzz/h, for the isotope's tabulated quadrupole moment Q (Stone, IAEA, INDC(NDS)-0833, 2021). A site's number counts its element's sites in the structure's order.", "The gradients are those of the magnetic state, whose order, uneven filling of the orbitals or slight distortion can give a site a gradient or an asymmetry that the structure's symmetry forbids. Where it makes a site's atoms differ, the largest is given. An NQR line leaves out the hyperfine field of that order, which would split it.", "The remaining notes are on the crystal's structure and ground state.", "In our tests on oxides, the gap in r²SCAN with a U missed measured ones by 0.5 eV on average, and was about as often too wide as too narrow.", "r²SCAN+U can choose the wrong magnetic order, or give one to a crystal that really has none."], "structure": {"cell": {"a": 5.531, "b": 11.028, "c": 7.863, "beta": 90.38}, "sites": [["Ba", "2e", 0, 0.0007, 0.25], ["La", "2e", 0, 0.4986, 0.25], ["La", "2f", 0.5, 0.2514, 0.25], ["La", "2f", 0.5, 0.7445, 0.25], ["Cr", "2b", 0.5, 0.5, 0], ["Cr", "4g", 0.0045, 0.253, 0.4996], ["Ti", "2d", 0.5, 0, 0], ["O", "2e", 0, 0.2492, 0.25], ["O", "2e", 0, 0.7285, 0.25], ["O", "2f", 0.5, 0.0136, 0.25], ["O", "2f", 0.5, 0.5167, 0.25], ["O", "4g", 0.208, 0.3968, 0.0128], ["O", "4g", 0.2397, 0.116, 0.5108], ["O", "4g", 0.2847, 0.1437, 0.9889], ["O", "4g", 0.2957, 0.3553, 0.4856]], "relaxed_in": "r²SCAN+U (U = 1 eV on Cr and 1.4 eV on Ti)", "starting_structure": "a calculated one from the Materials Project"}, "values": {"sites": {"Ba": {"Vzz_1e21_V_per_m2": -2.45, "asymmetry": 0.76, "isotope": "137Ba", "quadrupole_coupling_size_MHz": 14.0, "highest_NQR_line_MHz": 7.62}, "La1": {"Vzz_1e21_V_per_m2": 9.74, "asymmetry": 0.49, "Vzz_axis": "at 74° to its shortest bond (to O)", "isotope": "139La", "quadrupole_coupling_size_MHz": 48.5, "highest_NQR_line_MHz": 10.1}, "La2": {"Vzz_1e21_V_per_m2": -12.3, "asymmetry": 0.14, "Vzz_axis": "at 29° to its shortest bond (to O)", "isotope": "139La", "quadrupole_coupling_size_MHz": 61.5, "highest_NQR_line_MHz": 13.1}, "La3": {"Vzz_1e21_V_per_m2": -6.75, "asymmetry": 0.68, "Vzz_axis": "at 90° to its shortest bond (to O)", "isotope": "139La", "quadrupole_coupling_size_MHz": 33.6, "highest_NQR_line_MHz": 6.86}, "Cr1": {"Vzz_1e21_V_per_m2": -1.05, "asymmetry": 0.06, "isotope": "53Cr", "quadrupole_coupling_size_MHz": 3.81, "highest_NQR_line_MHz": 1.91}, "Cr2": {"Vzz_1e21_V_per_m2": -0.88, "asymmetry": 0.67, "isotope": "53Cr", "quadrupole_coupling_size_MHz": 3.2, "highest_NQR_line_MHz": 1.71}, "Ti": {"Vzz_1e21_V_per_m2": -3.24, "asymmetry": 0.35, "isotope": "49Ti", "quadrupole_coupling_size_MHz": 19.4, "highest_NQR_line_MHz": 4.1}, "O1": {"Vzz_1e21_V_per_m2": 5.05, "asymmetry": 0.4, "isotope": "17O", "quadrupole_coupling_size_MHz": 3.12, "highest_NQR_line_MHz": 0.91}, "O2": {"Vzz_1e21_V_per_m2": 4.55, "asymmetry": 0.39, "isotope": "17O", "quadrupole_coupling_size_MHz": 2.82, "highest_NQR_line_MHz": 0.822}, "O3": {"Vzz_1e21_V_per_m2": -2.19, "asymmetry": 0.76, "isotope": "17O", "quadrupole_coupling_size_MHz": 1.35, "highest_NQR_line_MHz": 0.372}, "O4": {"Vzz_1e21_V_per_m2": 4.1, "asymmetry": 0.03, "isotope": "17O", "quadrupole_coupling_size_MHz": 2.54, "highest_NQR_line_MHz": 0.76}, "O5": {"Vzz_1e21_V_per_m2": 4.51, "asymmetry": 0.16, "isotope": "17O", "quadrupole_coupling_size_MHz": 2.79, "highest_NQR_line_MHz": 0.833}, "O6": {"Vzz_1e21_V_per_m2": 3.23, "asymmetry": 0.43, "isotope": "17O", "quadrupole_coupling_size_MHz": 2.0, "highest_NQR_line_MHz": 0.579}, "O7": {"Vzz_1e21_V_per_m2": 3.18, "asymmetry": 0.35, "isotope": "17O", "quadrupole_coupling_size_MHz": 1.97, "highest_NQR_line_MHz": 0.577}, "O8": {"Vzz_1e21_V_per_m2": 4.33, "asymmetry": 0.15, "isotope": "17O", "quadrupole_coupling_size_MHz": 2.68, "highest_NQR_line_MHz": 0.801}}}, "ground_state": {"method": "r²SCAN+U", "program": "dft", "energy_above_hull_meV_per_atom": 14, "magnetic_order": "antiferromagnetic"}, "run_times": {"this_property": ["r²SCAN+U single point with electric field gradients (80 atoms, 40 k-points, spin-polarised): 3.0 min on 16 vCPUs (AMD EPYC)."]}}